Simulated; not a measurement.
{"formula": "ScPt2Al", "space_group": "Fm-3m", "property": "shifts of the vibrations at Γ with pressure", "method": {"name": "harmonic modes at Γ, from force constants by perturbation theory in r²SCAN, in cells with 2% less and more volume, with the shape and atoms relaxed", "program": "The DFT code, with our own scripts for the modes and their slopes", "known_error": "In our only test on a metal, Sb, the slope was nearly twice the measured one, while in 14 insulators without moments, half of 62 measured slopes, all under 10 cm⁻¹ per GPa, were met within 0.4."}, "notes": ["A Grüneisen parameter is −d ln ν/d ln V, and a slope is that times the frequency over the bulk modulus, both at zero pressure and 0 K.", "In our tests, two codes' Grüneisen parameters differed by up to 0.15 for lines above 170 cm⁻¹, and mostly by up to 0.4 for those from 90 to 150, and none under 90 was compared. For a line near 90 cm⁻¹ that pressure softens fast, they were −5.9 and −4.4.", "In our tests on 20 non-magnetic metals in r²SCAN, 1.5 times the k-points along each axis changed the highest line's Grüneisen parameter by 3% or less in 18, and by 10 and 14% in the other two.", "The k-points can move a metal's low modes far: in our tests a denser mesh raised one by half in one metal, and made a large imaginary one real in another.", "Wavevectors q are in the reciprocal axes of the conventional cell.", "The values leave out spin–orbit coupling."], "caution": "Some of these results are doubtful; see the notes after them.", "structure": {"cell": {"a": 6.351}, "sites": [["Sc", "4a", 0, 0, 0], ["Pt", "8c", 0.25, 0.25, 0.25], ["Al", "4b", 0.5, 0.5, 0.5]], "relaxed_in": "r²SCAN", "starting_structure": "a calculated one from the Materials Cloud three-dimensional crystals database, as copied in the data set Massive Atomic Diversity"}, "values": {"highest_mode_slope_cm-1_per_GPa": 3.0, "highest_mode_gruneisen_parameter": 1.84, "least_gruneisen_parameter_of_modes_from_50_cm-1": 1.84, "modes": [{"frequency_cm-1": 62, "symmetry": "T2g", "allowed_in": "Raman", "gruneisen_parameter": 5.2, "slope_cm-1_per_GPa": 1.9, "kinetic_energy_and_motion": "Pt 100%"}, {"frequency_cm-1": 192, "symmetry": "T1u", "allowed_in": "infrared", "gruneisen_parameter": 3.19, "slope_cm-1_per_GPa": 3.5, "kinetic_energy_and_motion": "Al 59%, Sc 27%"}, {"frequency_cm-1": 281, "symmetry": "T1u", "allowed_in": "infrared", "gruneisen_parameter": 1.84, "slope_cm-1_per_GPa": 3.0, "kinetic_energy_and_motion": "Sc 63%, Al 35%"}], "bulk_modulus_GPa": 173}, "ground_state": {"method": "r²SCAN", "program": "dft", "energy_above_hull_meV_per_atom": 80, "magnetic_order": "none"}, "notes_on_the_results": {"notes": ["If it's really a metal, free electrons largely hide the infrared lines.", "Its harmonic spectrum, by frozen waves, has a mode of 43i cm⁻¹ at q = (1/2, 1/2, 0), so the crystal may distort at 0 K, and all of this is for the undistorted structure.", "The remaining notes are on the crystal's structure and ground state.", "Another structure of this formula, one from OQMD in space group P6_3/mmc, lies 65 meV per atom below the crystal."]}, "run_times": {"this_property": ["r²SCAN relaxation in a fixed cell, 3 runs (4 atoms, 15×15×15 k-mesh, 1 step): 10 to 11 s each on 4 vCPUs (AMD EPYC), summing to 32 s.", "r²SCAN DFPT Γ-point phonons with their ground state, 3 runs (4 atoms, 15×15×15 k-mesh): 99 s to 1.9 min each on 16 vCPUs (AMD EPYC), summing to 5.3 min.", "Together these used 87 vCPU-minutes."]}}